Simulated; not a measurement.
{"formula": "Gd2CuO4", "space_group": "I4/mmm", "property": "core-level shift in X-ray photoemission", "of": {"line": "O 1s", "reference": "IrO₂, in space group 136"}, "method": {"name": "r²SCAN without spin–orbit coupling, with a core electron taken out of one atom in a supercell of 84 atoms, and the valence electrons relaxed (ΔSCF). Our own script subtracts the reference crystal's result", "program": "VASP 6.6.1, with our DFT code and pydefect 0.10.1 for a charged supercell's images", "known_error": "Our only tests on magnets were ten lines of Fe, Co, Ni, NiO, Co₃Sn₂S₂, CuBi₂O₄ and VN (to which r²SCAN gives moments), of which divalent Cu's lay 1.5 eV below the measured one, and the others from 0.7 below to 0.4 above, while in ionic oxides without moments most lines were about 1 eV too high."}, "notes": ["The spins were started in the crystal's antiferromagnetic order. The reference, IrO₂, is calculated with no moments allowed, so any shift includes what the moments themselves do.", "The hole leaves the supercell charged. The screening part includes a correction of +0.30 eV for its periodic images, with the electrons' permittivity of 4.7 to 8.0 that our DFT code gives in PBEsol+U.", "Counted from the valence band's top, as the known error's measurements of such crystals are too, a shift tells as much of that top as of the atom's charge. Counted from the Fermi level, as most spectra are, the line would lie higher by up to that top's real distance from the conduction band. The top is r²SCAN's, whose error differs between kinds of state, so a small shift between two crystals with unlike tops may be the functional's.", "The f states of Gd are treated as ordinary bands, without spin–orbit coupling or a correction for their correlation. If they lie at the valence band's top, the energy, which is counted from there, is less sure than usual.", "The sites of O are numbered as the structure lists them, and a value without a site is the mean over its atoms.", "A positive shift is a higher binding energy than the reference's. The initial-state part is from the level's depth in the ground state, and the screening part is positive where the hole is screened less well than in the reference. Satellites, vibrations and surfaces are left out.", "The level's depth is from the crystal's own cell, and the screening part from two runs of the supercell with the same settings, with the hole and without. There the hole's atom is a species of its own, and the others may have softer PAW files.", "The reference was calculated at its measured structure.", "The remaining notes are on the crystal's structure and ground state.", "r²SCAN can choose the wrong magnetic order, or give one to a crystal that really has none."], "caution": "The crystal's structure or ground state is in some doubt; see the notes after the results.", "structure": {"cell": {"a": 3.88, "c": 11.863}, "sites": [["Gd", "4e", 0, 0, 0.35], ["Cu", "2a", 0, 0, 0], ["O", "4c", 0, 0.5, 0], ["O", "4d", 0, 0.5, 0.25]], "relaxed_in": "r²SCAN", "starting_structure": "a calculated one from the Materials Project"}, "values": {"binding_energy_from_the_valence_band_top_eV": 528.2, "binding_energy_shift_eV": -1.8, "initial_state_part_eV": -2.86, "screening_part_eV": 1.07, "binding_energy_from_the_valence_band_top_by_site_eV": {"O1": 528.57, "O2": 527.84}, "binding_energy_shift_by_site_eV": {"O1": -1.43, "O2": -2.16}, "initial_state_part_by_site_eV": {"O1": -2.28, "O2": -3.44}, "screening_part_by_site_eV": {"O1": 0.85, "O2": 1.28}, "counted_from": "the valence band's top", "reference_counted_from": "the Fermi level"}, "ground_state": {"method": "r²SCAN", "program": "our DFT code", "energy_above_hull_meV_per_atom": 3, "magnetic_order": "antiferromagnetic"}, "notes_on_the_results": {"notes": ["The remaining notes are on the crystal's structure and ground state.", "Without a U, the gap in r²SCAN of a compound with moments on an open d shell can be several times too narrow."]}, "run_times": {"this_property": ["Our DFT code, PBEsol+U DFPT permittivity and Born charges with their ground state (14 atoms, 200 k-points, 800-point k-mesh for the field's response in a reduced basis, spin-polarised): 7.3 min on 16 vCPUs (AMD EPYC).", "pydefect, image-charge correction: 2 s on 4 vCPUs (Intel Xeon).", "Its runs, timed or not, include those on its reference."]}}